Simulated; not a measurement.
{"formula": "Sc5Pd2In4", "space_group": "Pbam", "property": "Bader charges", "method": {"name": "r²SCAN, with Bader's analysis of the density", "program": "our DFT code", "known_error": "In our tests on over 100 crystals, our DFT code's and VASP's mean charges of an element differed by 0.01 e in the median, and by about 0.3 e at most, in perchlorates, where our DFT code's match a calculation with all the electrons."}, "notes": ["Sites are numbered by element in the order of the structure's list, and are given only where an element's atoms differ by 0.05 e or more.", "A Bader charge is not an oxidation state: in a salt it's usually smaller, and in an alloy it also counts how the atoms share the space.", "Our own script averages the atoms' charges, and gives any maximum of the density on a bond between two like atoms of a non-metal or metalloid to those atoms.", "Electrons between the atoms, as in an electride, count as an atom's unless the density has a maximum there."], "caution": "The crystal's structure or ground state is in some doubt; see the notes after the results.", "values": {"mean_charges_e": {"Sc": 1.46, "Pd": -1.65, "In": -1.0}, "charges_of_unlike_sites_e": {"Sc1": 1.31, "Sc2": 1.44, "Sc3": 1.56, "In1": -0.84, "In2": -1.16}, "mean_basin_volumes_Å3": {"Sc": 12.4, "Pd": 24.9, "In": 29.1}}, "structure": {"cell": {"a": 7.698, "b": 17.564, "c": 3.378}, "sites": [["Sc", "2a", 0, 0, 0], ["Sc", "4g", 0.1253, 0.4189, 0], ["Sc", "4g", 0.2509, 0.2195, 0], ["Pd", "4h", 0.0385, 0.3055, 0.5], ["In", "4h", 0.0733, 0.8506, 0.5], ["In", "4h", 0.2049, 0.5674, 0.5]], "relaxed_in": "r²SCAN", "starting_structure": "a calculated one from the Open Quantum Materials Database"}, "ground_state": {"method": "r²SCAN", "program": "our DFT code", "energy_above_hull_meV_per_atom": 0, "magnetic_order": "antiferromagnetic", "kind_of_order_is_decided_in_this_method": false}, "notes_on_the_results": {"notes": ["The remaining notes are on the crystal's structure and ground state.", "The magnetic order is undecided, since the lowest states are too close to rank with confidence. DFT often gives a metal weak moments that the real one lacks, so this one's may not be real."]}, "run_times": {"this_property": ["Our DFT code, r²SCAN single point with Bader charges (44 atoms, 100 k-points, spin-polarised): 8.0 min on 16 vCPUs (AMD EPYC)."]}}